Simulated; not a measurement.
{"formula": "TlMo2O2Cl7", "space_group": "P-1", "property": "magnetic ordering temperature, exchange couplings and magnons", "method": {"name": "r²SCAN+U+rVV10 (U = 2.7 eV on Mo) fit to collinear orders' energies, with a classical Monte Carlo", "program": "The DFT code and UppASD 6.0.2", "known_error": "On oxides and fluorides with a U it was mostly too low, and came within a quarter of the measured ordering temperature for 7 of 9 in our first test but only 1 of 11 in a second, where it gave 0.1 to 2 times the measured one, and it was far too high for a ferromagnetic iodide."}, "notes": ["The couplings are from the energies of collinear orders, with the relaxed crystal held. 26 runs were made, in cells of up to 48 atoms. The k-meshes have 8 to 24 points.", "The magnons are from linear spin-wave theory without anisotropy.", "The Curie–Weiss temperature is much rougher than an ordering temperature, and can have the wrong sign where couplings compete.", "A coupling's neighbours are the number of such pairs that an atom of its first site has, on average.", "With the same couplings, quantum spins S would have mean-field and Curie–Weiss temperatures (S + 1)/S times as large as these classical ones.", "With a U the couplings and magnons may still be too strong. Classical spins order too low, which can hide that in the temperature.", "An element's sites are numbered as they come in the structure.", "The values leave out spin–orbit coupling.", "The remaining notes are on the crystal's structure and ground state.", "r²SCAN+U+rVV10 can choose the wrong magnetic order, or give one to a crystal that really has none.", "A U can give moments to a compound with one d electron that really has none, as it does the metal SrVO₃, and VO₂, whose ions really pair."], "caution": "Some of these results are doubtful; see the notes after them.", "structure": {"cell": {"a": 6.85, "b": 9.116, "c": 9.927, "alpha": 105.28, "beta": 90.28, "gamma": 107.77}, "sites": [["Tl", "2i", 0.2298, 0.2592, 0.4366], ["Mo", "2i", 0.218, 0.6414, 0.2885], ["Mo", "2i", 0.3609, 0.1288, 0.9066], ["O", "2i", 0.0057, 0.4886, 0.231], ["O", "2i", 0.243, 0.2651, 0.9404], ["Cl", "2i", 0.0785, 0.8564, 0.3438], ["Cl", "2i", 0.0908, 0.8898, 0.845], ["Cl", "2i", 0.2483, 0.6604, 0.5291], ["Cl", "2i", 0.2821, 0.6876, 0.054], ["Cl", "2i", 0.4104, 0.0982, 0.1349], ["Cl", "2i", 0.417, 0.092, 0.6635], ["Cl", "2i", 0.4724, 0.5106, 0.2618]], "relaxed_in": "r²SCAN+U+rVV10 (U = 2.7 eV on Mo)", "starting_structure": "a calculated one from the Materials Project"}, "values": {"neel_temperature_K": 8.7, "mean_field_temperature_K": 15, "curie_weiss_temperature_K": -3.0, "model_keeps_the_order": true, "magnon_bandwidth_meV": 11, "fastest_magnon_speed_km_per_s": 3.8, "slowest_magnon_speed_km_per_s": 1.3, "mean_spins_with_what_they_induce_μB": {"Mo1": 1.0, "Mo2": 1.0}, "chief_couplings": [{"pair": "Mo1–Mo2", "distance_Å": 3.87, "neighbours": 1, "spins": "parallel", "J_meV": 1.53}, {"pair": "Mo1–Mo2", "distance_Å": 6.43, "neighbours": 1, "spins": "opposed", "J_meV": -0.88}, {"pair": "Mo1–Mo2", "distance_Å": 6.43, "neighbours": 1, "spins": "opposed", "J_meV": -0.62}, {"pair": "Mo1–Mo1", "distance_Å": 5.86, "neighbours": 1, "spins": "opposed", "J_meV": -0.66}, {"pair": "Mo1–Mo1", "distance_Å": 7.13, "neighbours": 1, "spins": "opposed", "J_meV": -0.75}, {"pair": "Mo2–Mo2", "distance_Å": 6.19, "neighbours": 1, "spins": "opposed", "J_meV": -0.21}]}, "ground_state": {"method": "r²SCAN+U+rVV10", "program": "dft", "energy_above_hull_meV_per_atom": 30, "magnetic_order": "antiferromagnetic"}, "notes_on_the_results": {"notes": ["They are fitted to E = −Σ J e·e over pairs of unit vectors, so a positive J favours parallel spins. There are 16 couplings, out to 7.1 Å, which take in those of longer bonds. Of the couplings, 10 are too small to tell from none, and taken as none. The fit misses the energies by 0.06 meV per spin, where those energies span 3.5 meV per spin. So large a misfit could hide weak couplings that matter, so the results are rough.", "All of one atom's couplings add up to: Mo1 +4.46, Mo2 +3.25 meV. In such a sum each counts as positive where it favours this order. In the model, parallel spins lie 2.3 meV per spin above this order, with the structure held.", "In the model this order is stable against every small turn, so no spiral, canting or other order lies lower.", "The remaining notes are on the crystal's structure and ground state.", "The gap in r²SCAN+U+rVV10 may be too narrow, but a U on Mo or W can also open a gap in a crystal that is really a metal."]}, "run_times": {"this_property": ["r²SCAN+U+rVV10 single point, 26 runs (spin-polarised): from 15 s (24 atoms, 24 k-points) to 30 s (48 atoms, 12 k-points) on 16 vCPUs (AMD EPYC), summing to 9.8 min.", "UppASD, classical Heisenberg Monte Carlo temperature scan with the model's ground state and spin waves (4 spins and 9 couplings per cell, supercells of some thousands of spins): 14 s on 16 vCPUs (Intel Xeon).", "Together these used 2.7 vCPU-hours."]}}